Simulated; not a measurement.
{"formula": "MnFe", "space_group": "C2/m", "property": "electric field gradients and quadrupole couplings", "method": {"name": "r²SCAN", "program": "dft", "known_error": "In our tests on 74 crystals, none a known magnet or with a U, 83 quadrupole couplings lay typically 10% from the measured ones, but small ones can be far off, and in four salts with nearly degenerate d orbitals Fe's Mössbauer splittings were mostly 1.6 to 3 times too large."}, "notes": ["The gradients are for atoms at rest. Vzz is the tensor's principal value of largest size. A coupling is the size of eQVzz/h, for the isotope's tabulated quadrupole moment Q (Stone, IAEA, INDC(NDS)-0833, 2021).", "The gradients are those of the magnetic state, whose order, uneven filling of the orbitals or slight distortion can give a site a gradient or an asymmetry that the structure's symmetry forbids. Where it makes a site's atoms differ, the largest is given. An NQR line leaves out the hyperfine field of that order, which would split it.", "The remaining notes are on the crystal's structure and ground state.", "r²SCAN puts the magnetic metals Cr, Fe and Co too low in energy beside many of their compounds, so one that has been made can seem unstable, most of all where that element is among its competing phases.", "A non-collinear magnetic order, of which none was calculated, may be lower.", "r²SCAN can give a metal moments that are too large, or that the real one lacks, and can choose the wrong order.", "r²SCAN's large moments on Mn made several metals' volumes over 5% too large in our tests."], "caution": "Some of these results are doubtful; see the notes after them.", "values": {"sites": {"Mn": {"Vzz_1e21_V_per_m2": -1.15, "asymmetry": 0.37, "Vzz_axis": "towards a neighbouring Fe", "isotope": "55Mn", "quadrupole_coupling_size_MHz": 9.17, "highest_NQR_line_MHz": 2.68}, "Fe": {"Vzz_1e21_V_per_m2": -1.26, "asymmetry": 0.07}}}, "structure": {"cell": {"a": 9.633, "b": 2.615, "c": 4.587, "beta": 114.83}, "sites": [["Mn", "4i", 0.1234, 0, 0.475], ["Fe", "4i", 0.3765, 0, 0.0113]], "relaxed_in": "r²SCAN", "starting_structure": "a calculated one from the Alexandria database"}, "ground_state": {"method": "r²SCAN", "program": "dft", "energy_above_hull_meV_per_atom": 156, "magnetic_order": "antiferromagnetic"}, "notes_on_the_results": {"notes": ["By Löwdin's projections, Mn's d orbitals hold 5.72 electrons, and dxy + dx²−y² − (dxz + dyz)/2 − dz² is −0.02, with z along the axis of Vzz. These counts move charge from anions to cations, so they compare only between sites with like neighbours, and to about 0.03 electron. A positive imbalance makes Vzz more positive, but uneven p orbitals, which aren't counted, often outweigh it.", "At Fe, a coarser mesh of k-points may change the gradient by up to a quarter, or by 0.04 × 10²¹ V/m² where it is small.", "The remaining notes are on the crystal's structure and ground state.", "Another structure of this formula, one from the Materials Project in space group P4/mmm, lies 41 meV per atom below the crystal."]}, "run_times": {"this_property": ["r²SCAN single point with electric field gradients, 2 runs (8 atoms, spin-polarised): 62 s (1,920 k-points) and 2.1 min (4,563 k-points) on 16 vCPUs (AMD EPYC).", "r²SCAN single point (8 atoms, 800 k-points, spin-polarised): 30 s on 16 vCPUs (AMD EPYC).", "Together these used 58 vCPU-minutes."]}}